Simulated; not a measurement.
{"formula": "MnGa", "space_group": "P4/mmm", "property": "optical response and colour of a metal", "method": {"name": "r²SCAN", "program": "dft", "known_error": "In our tests on 21 metals, its reflectance near 633 nm missed the measured one by 4 percentage points in the median, but by 19 to 28 in copper, TiN and AuAl₂, and in an earlier test by 38 in VN."}, "notes": ["The spectrum is that of independent particles, without local fields or spin–orbit coupling. The free electrons' damping isn't calculated, but taken as 0.1 eV. The transitions between bands are smeared by 0.1 eV, and their lifetimes, which would smooth peaks and dips, are left out.", "A reflectance is a flat surface's at normal incidence, and the colour is that of its mirror reflection in daylight. They and ε are means over polarisations. The film is free-standing and has that mean ε, and the sunlight is AM1.5G. The sphere is far smaller than the wavelength, and a value for a range is a mean over photon energy. The dip is the lowest clear local minimum from 390 to 750 nm, and its place is only rough.", "These are the figures of the magnetic order that is given, and can change much with that order. The plasma energy and colour can be far off if the moments are false.", "The lowest plasmon is taken as the first energy at which ε₁ rises through zero with an ε₂ under 2, or under 5 if that zero is sharp. The strongest peak of energy loss can lie far higher. Over 8 eV ε₁ often grazes zero, so the plasmon can be many eV wide, and another zero could have counted. Its energy hasn't been tested against measurement.", "The remaining notes are on the crystal's structure and ground state.", "r²SCAN can give a metal moments that are too large, or that the real one lacks, and can choose the wrong order.", "r²SCAN's large moments on Mn made several metals' volumes over 5% too large in our tests."], "caution": "The crystal's structure or ground state is in some doubt; see the notes after the results.", "structure": {"cell": {"a": 2.78, "c": 3.654}, "sites": [["Mn", "1a", 0, 0, 0], ["Ga", "1d", 0.5, 0.5, 0.5]], "relaxed_in": "r²SCAN", "starting_structure": "a calculated one from the Materials Project"}, "values": {"unscreened_plasma_energy_of_free_electrons_eV": 3.72, "least_unscreened_plasma_energy_over_polarisations_eV": 3.2, "polarisation_of_plasmon_and_onset": "along c", "lowest_plasmon_eV": 16.27, "interband_onset_eV": null, "reflectance_percent": {"450 nm": 47, "550 nm": 46, "633 nm": 49, "650 nm": 50}, "permittivity_at_633_nm": {"ε1": 4.1, "ε2": 17}, "dip_in_reflectance": {"wavelength_nm": 480, "reflectance_percent": 45}, "interband_ε2": {"0.5 eV": 38, "0.75 eV": 50, "1 eV": 39, "1.25 eV": 28, "1.5 eV": 21, "2 eV": 17, "3 eV": 16, "5 eV": 8.6}, "colour_CIELAB": {"L*": 74, "a*": 2, "b*": 0, "C*": 2}, "sunlight_absorbed_by_an_opaque_piece_percent": 45, "daylight_through_a_10_nm_film_percent": 27, "width_of_hyperbolic_range_eV": 0.0, "absorption_of_a_small_sphere_in_water_um2_per_um3": {"400 to 700 nm": 13, "700 to 1350 nm": 5.1}, "mean_interband_ε2_from_800_to_2500_nm": 36}, "ground_state": {"method": "r²SCAN", "program": "dft", "energy_above_hull_meV_per_atom": 0, "magnetic_order": "antiferromagnetic"}, "notes_on_the_results": {"notes": ["The free electrons' plasma energy is 3.72 eV (3.2 across c and 4.6 along c). The plasmon is given for light polarised along c, where the crystal conducts best. That polarisation's ε₁ first rises through zero at 0.54 eV, but with an ε₂ of 58 that is too damped to count as a plasmon. The lowest zero that is sharp, or has little loss, is the plasmon at 16.27 eV.", "Up to 8 eV, the mean ε₂ of the transitions between bands has local peaks of 49 at 0.8 eV, 20 at 3.5 eV and 11 at 6.0 eV. For light polarised along c, the ε₂ of the transitions between bands is already over 1 at 0.3 eV, the lowest energy that is looked at, so no onset is given. A clear window, in which it stays under 1 just above the plasmon, is looked for only where the plasmon lies under 5 eV.", "At 633 nm, by axis, ε is 7.0 + 20i across c and −1.5 + 11i along c. Depending on the polarisation, it reflects 50% across c and 47% along c, a contrast of 3 points.", "The absorption of a small sphere of it in water has no strong, clear peak between 0.5 and 5 eV, but rises to 64 μm² per μm³ by 5 eV. The sphere's plasmon needs ε₁ near −3.5 and a small ε₂.", "From 0.74 eV to 2.03 eV, ε₁ is negative for one polarisation and positive for another, and that is the widest of several such stretches. But to count as hyperbolic it has to be larger in size than ε₂ in both, and no such range is 0.05 eV wide. Within that stretch it comes nearest at 1.80 eV, where ε is 7.9 + 20i across c and −5.4 + 12i along c.", "The remaining notes are on the crystal's structure and ground state.", "Against the structure on which the magnetic orders were first compared, the lowest one's relaxation strains the crystal by up to 3.6%."]}, "run_times": {"this_property": ["r²SCAN single point with independent-particle optics (4 atoms, 3,888 k-points, 29 empty bands, spin-polarised): 9.6 min on 4 vCPUs (AMD EPYC)."]}}